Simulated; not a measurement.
{"formula": "Sr3NiOs2O9", "space_group": "P-3m1", "property": "magnetic ordering temperature, exchange couplings and magnons", "method": {"name": "r²SCAN linear response, with a classical Monte Carlo", "program": "The DFT code and UppASD 6.0.2"}, "notes": ["The spins are turned slightly, with all the electrons free to relax, and the energy is mapped on E = −Σ J e·e over pairs of unit vectors, so a positive J favours parallel spins.", "The magnons are from linear spin-wave theory without anisotropy.", "The response leaves out the U with which the crystal was relaxed.", "The Curie–Weiss temperature is much rougher than an ordering temperature, and can have the wrong sign where couplings compete.", "A coupling's neighbours are the number of such pairs that an atom of its first site has, on average.", "An element's sites are numbered as they come in the structure.", "The values leave out spin–orbit coupling.", "The remaining notes are on the crystal's structure and ground state.", "With spin–orbit coupling a gap in r²SCAN+U is usually too narrow, so it needn't be nearer the real one than the gap without.", "The magnetic orders were compared without spin–orbit coupling, which is strong on Os, and can change which is lowest.", "r²SCAN+U can choose the wrong magnetic order, or give one to a crystal that really has none."], "caution": "The crystal's structure or ground state is in some doubt; see the notes after the results.", "values": {"neel_temperature_K": 319, "mean_field_temperature_K": 878, "curie_weiss_temperature_K": -494, "model_keeps_the_order": true, "magnon_bandwidth_meV": 182, "fastest_magnon_speed_km_per_s": 32, "slowest_magnon_speed_km_per_s": 14, "mean_spins_with_what_they_induce_μB": {"Ni": 1.94, "Os": 2.53}, "chief_couplings": [{"pair": "Ni–Os", "distance_Å": 3.94, "neighbours": 6, "spins": "parallel", "J_meV": 17.0}, {"pair": "Ni–Os", "distance_Å": 5.58, "neighbours": 6, "spins": "opposed", "J_meV": 1.0}, {"pair": "Os–Os", "distance_Å": 3.95, "neighbours": 3, "spins": "opposed", "J_meV": -72.8}, {"pair": "Os–Os", "distance_Å": 5.58, "neighbours": 3, "spins": "parallel", "J_meV": -4.7}, {"pair": "Os–Os", "distance_Å": 5.58, "neighbours": 6, "spins": "parallel", "J_meV": -1.8}]}, "structure": {"cell": {"a": 5.576, "c": 6.844}, "sites": [["Sr", "1a", 0, 0, 0], ["Sr", "2d", "1/3", "2/3", 0.348], ["Ni", "1b", 0, 0, 0.5], ["Os", "2d", "1/3", "2/3", 0.8331], ["O", "3e", 0.5, 0, 0], ["O", "6i", 0.1708, 0.8292, 0.6729]], "relaxed_in": "r²SCAN+U (U = 2.4 eV on Ni)", "starting_structure": "a calculated one from the Alexandria database"}, "ground_state": {"method": "r²SCAN+U", "program": "dft", "energy_above_hull_meV_per_atom": 0, "magnetic_order": "antiferromagnetic"}, "notes_on_the_results": {"notes": ["In this calculation it is an insulator. The moment on O2 (0.21 μB) counts as induced, and not as a spin. Induced moments are by Hirshfeld's partitioning.", "All of one atom's couplings add up to: Ni +84.5, Os +235 meV. In such a sum each counts as positive where it favours this order. The model fades them out between 7 and 14 Å, and each sum is of the faded ones, though the chief couplings are given whole. In the model, parallel spins lie 139 meV per spin above this order, with the structure held.", "In the model this order is stable against every small turn, so no spiral, canting or other order lies lower.", "The response is on a k-mesh of 81 points, with a smearing of 0.05 eV.", "Moments on 4d and 5d elements, here Os, often shrink when they're turned far, which this model leaves out.", "With the same couplings, quantum spins that all had one S would have mean-field and Curie–Weiss temperatures (S + 1)/S times as large as these classical ones. But the model's moments differ in size, and if the real spins do too, no such factor holds.", "For Cr, Mn, Fe and Ni, r²SCAN's couplings are usually too strong (judging by Alaei et al., arXiv:2504.15764). Classical spins order too low, which partly hides that in the temperature.", "The remaining notes are on the crystal's structure and ground state.", "The ground state's band edges weren't searched for again with spin–orbit coupling, so its gap with that may be too wide.", "The crystal has moments on Os, which has no U, and in our tests on such compounds the gap in r²SCAN+U was typically a third of HSE06's."]}, "run_times": {"this_property": ["r²SCAN single point (30 atoms, 50 k-points, spin-polarised, light settings): 14 s on 16 vCPUs (Intel Xeon).", "r²SCAN single point with exchange couplings (30 atoms, 81 k-points, spin-polarised): 2.8 min on 16 vCPUs (Intel Xeon).", "UppASD, classical Heisenberg Monte Carlo temperature scan with the model's ground state and spin waves (6 spins and 534 couplings per cell, supercells of some thousands of spins): 4.3 min on 2 vCPUs (Intel Xeon).", "Together these used 57 vCPU-minutes."]}}